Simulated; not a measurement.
{"formula": "SrMoSiO5", "space_group": "C2/c", "property": "infrared spectrum", "method": {"name": "r²SCAN+U (U = 2.7 eV on Mo), from the harmonic vibrations at Γ and the Born charges, with those charges from Berry phases, and with the electronic permittivity in PBEsol+U (U = 4.38 eV on Mo)", "program": "dft", "known_error": "In our tests of r²SCAN on 200 measured infrared and Raman lines of 41 crystals, half of the frequencies were within 1.6% and nine in ten within 7%, soft ones worst, but no intensity was compared with a measurement; none of those tests was on a magnet."}, "notes": ["By symmetry, the optical modes are 9Ag + 12Bg, seen in Raman spectra alone; and 11Au + 13Bu, seen in infrared spectra alone.", "Only a few kinds of bond are examined in naming a mode's motion, so it may also stretch others.", "The lines are at their harmonic, transverse frequencies. Stability away from Γ wasn't calculated. Intensities are areas, averaged over directions and for a mole of the formula as it's written. A relative one has the largest as 100, and is null where symmetry forbids the line. Brackets give the direction of the field that is absorbed. Only the main shares of the kinetic energy are given.", "The remaining notes are on the crystal's structure and ground state.", "The gap in r²SCAN+U may be too narrow, but a U on Mo or W can also open a gap in a crystal that is really a metal.", "r²SCAN+U can choose the wrong magnetic order, or give one to a crystal that really has none."], "caution": "Some of these results are doubtful; see the notes after them.", "values": {"infrared_active_lines": 24, "strongest_line_cm-1": 610, "its_intensity_km_per_mol": 2745, "total_intensity_km_per_mol": 9919, "highest_polar_longitudinal_frequency_cm-1": 975, "lines": [{"frequency_cm-1": 61, "symmetry": "Bg", "relative_intensity": null, "raman_active": true, "kinetic_energy": "Sr 93%"}, {"frequency_cm-1": 72, "symmetry": "Bu (⊥ b)", "relative_intensity": 3, "raman_active": false, "kinetic_energy": "Sr 66%, Mo 20%"}, {"frequency_cm-1": 113, "symmetry": "Bg", "relative_intensity": null, "raman_active": true, "kinetic_energy": "O 79%, Si 17%", "motion": "shifts SiO₄ groups"}, {"frequency_cm-1": 142, "symmetry": "Au (∥ b)", "relative_intensity": 0, "raman_active": false, "kinetic_energy": "Mo 62%, O 29%"}, {"frequency_cm-1": 149, "symmetry": "Ag", "relative_intensity": null, "raman_active": true, "kinetic_energy": "Sr 77%, O 18%"}, {"frequency_cm-1": 152, "symmetry": "Bu (⊥ b)", "relative_intensity": 0, "raman_active": false, "kinetic_energy": "Mo 46%, Sr 31%, O 19%"}, {"frequency_cm-1": 159, "symmetry": "Bg", "relative_intensity": null, "raman_active": true, "kinetic_energy": "Sr 89%"}, {"frequency_cm-1": 178, "symmetry": "Bu (⊥ b)", "relative_intensity": 7, "raman_active": false, "kinetic_energy": "Sr 35%, Mo 32%, O 31%"}, {"frequency_cm-1": 208, "symmetry": "Au (∥ b)", "relative_intensity": 2, "raman_active": false, "kinetic_energy": "Sr 55%, Mo 24%, O 19%"}, {"frequency_cm-1": 209, "symmetry": "Bg", "relative_intensity": null, "raman_active": true, "kinetic_energy": "O 92%", "motion": "turns SiO₄ groups"}, {"frequency_cm-1": 233, "symmetry": "Bu (⊥ b)", "relative_intensity": 7, "raman_active": false, "kinetic_energy": "O 48%, Mo 36%, Si 15%", "motion": "shifts SiO₄ groups"}, {"frequency_cm-1": 255, "symmetry": "Ag", "relative_intensity": null, "raman_active": true, "kinetic_energy": "O 72%, Sr 20%"}, {"frequency_cm-1": 260, "symmetry": "Bg", "relative_intensity": null, "raman_active": true, "kinetic_energy": "O 80%, Si 18%", "motion": "turns SiO₄ groups"}, {"frequency_cm-1": 265, "symmetry": "Bu (⊥ b)", "relative_intensity": 4, "raman_active": false, "kinetic_energy": "O 84%"}, {"frequency_cm-1": 283, "symmetry": "Au (∥ b)", "relative_intensity": 5, "raman_active": false, "kinetic_energy": "O 67%, Mo 30%"}, {"frequency_cm-1": 287, "symmetry": "Bu (⊥ b)", "relative_intensity": 36, "raman_active": false, "kinetic_energy": "O 57%, Mo 41%"}, {"frequency_cm-1": 295, "symmetry": "Ag", "relative_intensity": null, "raman_active": true, "kinetic_energy": "O 83%, Si 16%"}, {"frequency_cm-1": 304, "symmetry": "Au (∥ b)", "relative_intensity": 6, "raman_active": false, "kinetic_energy": "O 56%, Mo 38%"}, {"frequency_cm-1": 315, "symmetry": "Bg", "relative_intensity": null, "raman_active": true, "kinetic_energy": "O 80%, Si 18%"}, {"frequency_cm-1": 316, "symmetry": "Bu (⊥ b)", "relative_intensity": 2, "raman_active": false, "kinetic_energy": "O 95%", "motion": "turns SiO₄ groups"}, {"frequency_cm-1": 320, "symmetry": "Bu (⊥ b)", "relative_intensity": 20, "raman_active": false, "kinetic_energy": "O 57%, Mo 31%"}, {"frequency_cm-1": 325, "symmetry": "Au (∥ b)", "relative_intensity": 15, "raman_active": false, "kinetic_energy": "O 53%, Mo 36%"}, {"frequency_cm-1": 328, "symmetry": "Bg", "relative_intensity": null, "raman_active": true, "kinetic_energy": "O 86%"}, {"frequency_cm-1": 355, "symmetry": "Ag", "relative_intensity": null, "raman_active": true, "kinetic_energy": "O 100%", "motion": "bends SiO₄ groups"}, {"frequency_cm-1": 377, "symmetry": "Au (∥ b)", "relative_intensity": 7, "raman_active": false, "kinetic_energy": "O 79%, Mo 21%"}, {"frequency_cm-1": 387, "symmetry": "Ag", "relative_intensity": null, "raman_active": true, "kinetic_energy": "O 99%"}, {"frequency_cm-1": 435, "symmetry": "Au (∥ b)", "relative_intensity": 2, "raman_active": false, "kinetic_energy": "O 74%, Mo 26%", "motion": "bends SiO₄ groups"}, {"frequency_cm-1": 447, "symmetry": "Ag", "relative_intensity": null, "raman_active": true, "kinetic_energy": "O 96%", "motion": "bends SiO₄ groups"}, {"frequency_cm-1": 467, "symmetry": "Au (∥ b)", "relative_intensity": 0, "raman_active": false, "kinetic_energy": "O 77%, Mo 23%"}, {"frequency_cm-1": 483, "symmetry": "Bu (⊥ b)", "relative_intensity": 6, "raman_active": false, "kinetic_energy": "O 63%, Si 33%", "motion": "bends SiO₄ groups"}, {"frequency_cm-1": 519, "symmetry": "Bg", "relative_intensity": null, "raman_active": true, "kinetic_energy": "O 77%, Si 23%", "motion": "bends SiO₄ groups"}, {"frequency_cm-1": 527, "symmetry": "Au (∥ b)", "relative_intensity": 2, "raman_active": false, "kinetic_energy": "O 62%, Si 30%", "motion": "bends SiO₄ groups"}, {"frequency_cm-1": 540, "symmetry": "Ag", "relative_intensity": null, "raman_active": true, "kinetic_energy": "O 73%, Si 27%", "motion": "bends SiO₄ groups"}, {"frequency_cm-1": 540, "symmetry": "Bu (⊥ b)", "relative_intensity": 9, "raman_active": false, "kinetic_energy": "O 69%, Si 24%", "motion": "bends SiO₄ groups"}, {"frequency_cm-1": 542, "symmetry": "Bg", "relative_intensity": null, "raman_active": true, "kinetic_energy": "O 73%, Si 27%", "motion": "bends SiO₄ groups"}, {"frequency_cm-1": 610, "symmetry": "Bu (⊥ b)", "relative_intensity": 100, "raman_active": false, "kinetic_energy": "O 90%", "motion": "stretches Mo–O"}, {"frequency_cm-1": 639, "symmetry": "Bg", "relative_intensity": null, "raman_active": true, "kinetic_energy": "O 99%", "motion": "stretches Mo–O"}, {"frequency_cm-1": 837, "symmetry": "Bu (⊥ b)", "relative_intensity": 55, "raman_active": false, "kinetic_energy": "O 61%, Si 39%", "motion": "stretches Si–O antisymmetrically"}, {"frequency_cm-1": 847, "symmetry": "Au (∥ b)", "relative_intensity": 29, "raman_active": false, "kinetic_energy": "O 75%, Si 24%", "motion": "stretches Si–O"}, {"frequency_cm-1": 848, "symmetry": "Bg", "relative_intensity": null, "raman_active": true, "kinetic_energy": "O 60%, Si 40%", "motion": "stretches Si–O antisymmetrically"}, {"frequency_cm-1": 862, "symmetry": "Bu (⊥ b)", "relative_intensity": 24, "raman_active": false, "kinetic_energy": "O 57%, Si 43%", "motion": "stretches Si–O antisymmetrically"}, {"frequency_cm-1": 864, "symmetry": "Ag", "relative_intensity": null, "raman_active": true, "kinetic_energy": "O 76%, Si 24%", "motion": "stretches Si–O"}, {"frequency_cm-1": 880, "symmetry": "Au (∥ b)", "relative_intensity": 21, "raman_active": false, "kinetic_energy": "O 80%, Si 20%", "motion": "stretches Si–O"}, {"frequency_cm-1": 895, "symmetry": "Bg", "relative_intensity": null, "raman_active": true, "kinetic_energy": "O 61%, Si 39%", "motion": "stretches Si–O antisymmetrically"}, {"frequency_cm-1": 900, "symmetry": "Ag", "relative_intensity": null, "raman_active": true, "kinetic_energy": "O 85%, Si 15%", "motion": "stretches Si–O"}]}, "structure": {"cell": {"a": 6.795, "b": 9.088, "c": 7.295, "beta": 114.25}, "sites": [["Sr", "4e", 0, 0.3338, 0.25], ["Mo", "4a", 0, 0, 0], ["Si", "4e", 0, 0.6852, 0.25], ["O", "4e", 0, 0.0629, 0.25], ["O", "8f", 0.0975, 0.2145, 0.6197], ["O", "8f", 0.1838, 0.4258, 0.9045]], "relaxed_in": "r²SCAN+U (U = 2.7 eV on Mo)", "starting_structure": "a calculated one from the Alexandria database"}, "ground_state": {"method": "r²SCAN+U", "program": "dft", "energy_above_hull_meV_per_atom": 2, "magnetic_order": "antiferromagnetic"}, "notes_on_the_results": {"notes": ["HSE06 gave no electronic permittivity. The response to a field didn't converge with the k-points of our usual mesh, and no finer one was run. So PBEsol stood in for HSE06, with a U of 4.38 eV on Mo. In our tests PBEsol+U's value was 8 to 34% above HSE06's in seven magnets, and 81% in one with a narrow gap, so it doesn't compare well with another crystal's in HSE06.", "The Born charges, as means over directions and each element's atoms, are 2.55 for Sr, 5.52 for Mo, 3.57 for Si and −2.33 for O. A line's dipole needn't follow from the mean Born charges, since their principal values run from 3.49 to 8.63 for Mo and from −6.79 to −0.68 for O."]}, "run_times": {"this_property": ["r²SCAN+U finite-difference Γ-point phonons with their ground state (32 atoms, 60 k-points, spin-polarised): 23 min on 16 vCPUs (Intel Xeon).", "r²SCAN+U single point with Berry-phase polarisation, 25 runs (32 atoms, 120 k-points, spin-polarised): 51 s to 2.7 min each on 16 vCPUs, summing to 44 min.", "HSE06 single point (32 atoms, 24 k-points, spin-polarised): 9.7 min on 16 vCPUs (Intel Xeon).", "HSE06 DFPT permittivity and Born charges with their ground state (32 atoms, 24 k-points, spin-polarised): 38 min on 32 vCPUs (AMD EPYC).", "PBEsol+U single point, 2 runs (32 atoms, 24 k-points, spin-polarised): 15 to 21 s each on 4 vCPUs (AMD EPYC).", "PBEsol+U single point (32 atoms, 96 k-points, spin-polarised): 15 s on 16 vCPUs (AMD EPYC).", "PBEsol+U search for the lowest filling of the orbitals (32 atoms, 8 k-points, spin-polarised, light settings): 93 s on 4 vCPUs (AMD EPYC).", "PBEsol+U single point with band energies, 3 runs (32 atoms, 96 k-points, spin-polarised): from 24 s (bands at 17 k-points) to 47 s (bands at 71 k-points) on 16 vCPUs, summing to 97 s.", "PBEsol+U DFPT permittivity and Born charges with their ground state (32 atoms, 60 k-points, further k-points of its own for the field's response, spin-polarised): 3.8 min on 16 vCPUs (AMD EPYC).", "Together these used 42 vCPU-hours."]}}